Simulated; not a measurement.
{"formula": "YSc7", "space_group": "Immm", "property": "electric field gradients and quadrupole couplings", "method": {"name": "r²SCAN", "program": "dft", "known_error": "In our tests on 74 crystals, none a known magnet or with a U, 83 quadrupole couplings lay typically 10% from the measured ones, but small ones can be far off, and in four salts with nearly degenerate d orbitals Fe's Mössbauer splittings were mostly 1.6 to 3 times too large."}, "notes": ["The gradients are for atoms at rest. Vzz is the tensor's principal value of largest size. A coupling is the size of eQVzz/h, for the isotope's tabulated quadrupole moment Q (Stone, IAEA, INDC(NDS)-0833, 2021). A site's number counts its element's sites in the structure's order.", "The gradients are those of the magnetic state, whose order, uneven filling of the orbitals or slight distortion can give a site a gradient or an asymmetry that the structure's symmetry forbids. Where it makes a site's atoms differ, the largest is given. An NQR line leaves out the hyperfine field of that order, which would split it.", "The remaining notes are on the crystal's structure and ground state.", "r²SCAN can give a metal moments that are too large, or that the real one lacks, and can choose the wrong order."], "caution": "Some of these results are doubtful; see the notes after them.", "structure": {"cell": {"a": 3.264, "b": 10.342, "c": 12.35}, "sites": [["Y", "2a", 0, 0, 0], ["Sc", "2d", 0.5, 0, 0.5], ["Sc", "4j", 0.5, 0, 0.2435], ["Sc", "8l", 0, 0.2275, 0.3684]], "relaxed_in": "r²SCAN", "starting_structure": "a calculated one from the Alexandria database"}, "values": {"sites": {"Y": {"Vzz_1e21_V_per_m2": 6.07, "asymmetry": 0.51}, "Sc1": {"Vzz_1e21_V_per_m2": 0.54, "asymmetry": 0.8, "Vzz_axis": "along c (towards a neighbouring Sc)", "isotope": "45Sc", "quadrupole_coupling_size_MHz": 2.86, "highest_NQR_line_MHz": 0.571}, "Sc2": {"Vzz_1e21_V_per_m2": 0.18, "asymmetry": 0.64, "Vzz_axis": "along a (towards a neighbouring Sc)", "isotope": "45Sc", "quadrupole_coupling_size_MHz": 0.931, "highest_NQR_line_MHz": 0.191}, "Sc3": {"Vzz_1e21_V_per_m2": 0.47, "asymmetry": 0.59, "Vzz_axis": "at 61° to its shortest bond (to Sc)", "isotope": "45Sc", "quadrupole_coupling_size_MHz": 2.52, "highest_NQR_line_MHz": 0.521}}}, "ground_state": {"method": "r²SCAN", "program": "dft", "energy_above_hull_meV_per_atom": 51, "magnetic_order": "antiferromagnetic"}, "notes_on_the_results": {"notes": ["At Y, a coarser mesh of k-points may change the gradient by up to a quarter, or by 0.04 × 10²¹ V/m² where it is small.", "Where the asymmetry is near 1, Vzz's sign and axis say little."]}, "run_times": {"this_property": ["r²SCAN single point with electric field gradients, 2 runs (16 atoms, spin-polarised): 57 s (216 k-points) and 88 s (480 k-points) on 16 vCPUs (AMD EPYC)."]}}